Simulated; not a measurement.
{"formula": "TlNbTeO6", "space_group": "Ima2", "property": "band gap", "method": {"name": "HSE06, without phonons or spin–orbit coupling, but for the values that name the coupling", "program": "dft"}, "notes": ["HSE06's band edges were sought on its k-mesh, at points where the ground state's bands lie at or near their edges, and where its own levels pointed to a narrower gap. So a place that symmetry doesn't fix is usually taken from those bands, and is only rough.", "The change that spin–orbit coupling makes to the gap is from HSE06 made self-consistent with it.", "Coordinates of k are in the reciprocal axes of the conventional cell."], "values": {"band_gap_eV": 4.14, "gap_type": "indirect", "valence_top_at": "zone-boundary point k = (0, 1, 0)", "conduction_bottom_at": "Γ", "least_direct_gap_eV": 4.4, "least_direct_gap_at": "near k = (0, 0, 0.39)", "band_gap_with_spin_orbit_eV": 4.14, "least_direct_gap_with_spin_orbit_eV": 4.4}, "structure": {"cell": {"a": 7.218, "b": 10.221, "c": 7.446}, "sites": [["Tl", "4b", 0.25, 0.1224, 0], ["Nb", "4b", 0.25, 0.739, 0.1992], ["Te", "4a", 0, 0, 0.4255], ["O", "4b", 0.25, 0.0717, 0.4201], ["O", "4b", 0.25, 0.6818, 0.4306], ["O", "8c", 0.0554, 0.6226, 0.1088], ["O", "8c", 0.056, 0.6229, 0.7412]], "relaxed_in": "r²SCAN", "starting_structure": "a calculated one from the Materials Project"}, "ground_state": {"method": "r²SCAN", "program": "dft", "energy_above_hull_meV_per_atom": 0, "band_gap_eV": 3.15, "band_gap_with_spin_orbit_eV": 3.15, "magnetic_order": "none"}, "notes_on_the_results": {"on_the_method": {"known_error": "In our tests on 35 oxides of early transition metals to which it gave over 4 eV, HSE06's gap was always wider than the measured one, mostly an edge of absorption, by 1.0 eV on average."}}, "run_times": {"this_property": ["HSE06 single point with band energies, 2 runs (18 atoms): 16 s (3×3×3 k-mesh, bands at 7 k-points) and 17 s (16 k-points, bands at 2 k-points) on 16 vCPUs.", "HSE06+SOC single point with band energies (18 atoms, 16 k-points, bands at 2 k-points): 2.1 min on 16 vCPUs (AMD EPYC).", "Together these used 42 vCPU-minutes."]}}